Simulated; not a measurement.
{"formula": "HfPd6Au5", "space_group": "Cmmm", "property": "Mössbauer parameters", "of": {"nucleus": "197Au"}, "method": {"name": "r²SCAN", "program": "dft", "known_error": "Those of linear gold(I) were 11 to 38% too small, and those of square-planar gold(III) up to 1.9 mm/s off, most of all where the measured one is near zero."}, "notes": ["Spin–orbit coupling is left out, which can move the gradients at and beside Hf and Au. In our tests it moved some heavy elements' by next to nothing, and Bi's in Bi₂Se₃ by over half."], "caution": "Some of these results are doubtful; see the notes after them.", "structure": {"cell": {"a": 4.115, "b": 12.292, "c": 7.724}, "sites": [["Hf", "2a", 0, 0, 0], ["Pd", "4l", 0, 0.5, 0.2419], ["Pd", "8n", 0, 0.1642, 0.2469], ["Au", "2d", 0, 0, 0.5], ["Au", "4i", 0, 0.3332, 0], ["Au", "4j", 0, 0.3349, 0.5]], "relaxed_in": "r²SCAN", "starting_structure": "a calculated one from the Alexandria database"}, "values": {"sites": {"Au1": {"isomer_shift_mm_per_s": null, "quadrupole_splitting_mm_per_s": -0.4, "Vzz_1e21_V_per_m2": -3.65, "asymmetry": 0.51, "Vzz_axis": "along b"}, "Au2": {"isomer_shift_mm_per_s": null, "quadrupole_splitting_mm_per_s": -0.85, "Vzz_1e21_V_per_m2": -8.03, "asymmetry": 0.11, "Vzz_axis": "along c"}, "Au3": {"isomer_shift_mm_per_s": null, "quadrupole_splitting_mm_per_s": 0.35, "Vzz_1e21_V_per_m2": 3.27, "asymmetry": 0.32, "Vzz_axis": "along b"}}}, "ground_state": {"method": "r²SCAN", "program": "dft", "energy_above_hull_meV_per_atom": 0, "magnetic_order": "none"}, "notes_on_the_results": {"notes": ["The parameters are for atoms at rest. Velocities are for the γ ray of 77.3 keV. The splitting has the sign of eQVzz, for the ground level's tabulated quadrupole moment Q of +547 mb (Stone, IAEA, INDC(NDS)-0833, 2021). A site's number counts its element's sites in the structure's order.", "At Au1 the isomer shift comes out as +0.49 mm/s.", "At Au1, a coarser mesh of k-points changes the quadrupole splitting by 0.02 mm/s.", "At Au2 the isomer shift comes out as +2.16 mm/s.", "At Au3 the isomer shift comes out as +0.44 mm/s.", "At Au3, a coarser mesh of k-points changes the quadrupole splitting by 0.02 mm/s.", "By Löwdin's projections in the DFT code, Au1's d orbitals hold 9.75 electrons, and dxy + dx²−y² − (dxz + dyz)/2 − dz² is +0.01, with z along the axis of Vzz; Au2's d orbitals hold 9.65 electrons, and dxy + dx²−y² − (dxz + dyz)/2 − dz² is −0.03, with z along the axis of Vzz; Au3's d orbitals hold 9.75 electrons, and dxy + dx²−y² − (dxz + dyz)/2 − dz² is 0.00, with z along the axis of Vzz. These counts move charge from anions to cations, so they compare only between sites with like neighbours, and to about 0.03 electron. A positive imbalance makes Vzz more positive, but uneven p orbitals, which aren't counted, often outweigh it.", "The isomer shift is against a source in Pt, from the density at the nucleus by a straight line that is fitted to the measured shifts of 12 sites. It misses those by nearly a fifth of their range, so the shift isn't given as a value."]}, "run_times": {"this_property": ["r²SCAN single point with electric field gradients (12 atoms, 960 k-points): 2.7 min on 4 vCPUs (Intel Xeon).", "r²SCAN single point with electric field gradients on a coarser k-mesh as a check (12 atoms, 432 k-points): 1.7 min on 4 vCPUs (Intel Xeon).", "r²SCAN single point (12 atoms, 432 k-points): 58 s on 4 vCPUs (AMD EPYC).", "Together these used 21 vCPU-minutes."]}}